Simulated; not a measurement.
{"formula": "Sc4CoNi3", "space_group": "P4/mmm", "property": "Bader charges", "method": {"name": "r²SCAN, with Bader's analysis of the density", "program": "our DFT code", "known_error": "In our tests on over 100 crystals, our DFT code's and VASP's mean charges of an element differed by 0.01 e in the median, and by about 0.3 e at most, in perchlorates, where our DFT code's match a calculation with all the electrons."}, "notes": ["A Bader charge is not an oxidation state: in a salt it's usually smaller, and in an alloy it also counts how the atoms share the space.", "Our own script averages the atoms' charges, and gives any maximum of the density on a bond between two like atoms of a non-metal or metalloid to those atoms.", "Electrons between the atoms, as in an electride, count as an atom's unless the density has a maximum there.", "The remaining notes are on the crystal's structure and ground state.", "r²SCAN puts the magnetic metals Cr, Fe and Co too low in energy beside many of their compounds, so one that has been made can seem unstable, most of all where that element is among its competing phases.", "r²SCAN can give a metal moments that are too large, or that the real one lacks, and can choose the wrong order."], "structure": {"cell": {"a": 3.158, "c": 12.511}, "sites": [["Sc", "2g", 0, 0, 0.1238], ["Sc", "2g", 0, 0, 0.3752], ["Co", "1c", 0.5, 0.5, 0], ["Ni", "1d", 0.5, 0.5, 0.5], ["Ni", "2h", 0.5, 0.5, 0.2529]], "relaxed_in": "r²SCAN", "starting_structure": "a calculated one from the Alexandria database"}, "values": {"mean_charges_e": {"Sc": 1.47, "Co": -1.46, "Ni": -1.47}, "mean_basin_volumes_Å3": {"Sc": 10.8, "Co": 20.4, "Ni": 20.4}}, "ground_state": {"method": "r²SCAN", "program": "our DFT code", "energy_above_hull_meV_per_atom": 4, "magnetic_order": "antiferromagnetic"}, "run_times": {"this_property": ["Our DFT code, r²SCAN single point with Bader charges (16 atoms, 338 k-points, spin-polarised): 42 s on 16 vCPUs (AMD EPYC)."]}}